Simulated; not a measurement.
{"material": "amorphous SiSnO₄ on Ga₂AsSb", "family": "amorphous insulators on silicon, germanium and other cubic channels", "design": {"channel": "Ga2AsSb", "host": "Sn", "guest": "Si", "share": 0.5, "nitrogen": 0}, "what": "one cell of amorphous SiSnO₄", "formula": "Sn19O76Si19", "method": "Quenched from the melt with the learned potential PET-MAD, which also gave the vibrations, and relaxed with its cell in r²SCAN (our DFT code). The gap with vibrations is from one snapshot, so its difference from the gap at rest is noisy. A gap is at Γ. It passes over one filled level for every 20 anions, and up to as many empty ones that are spread over fewer than ten atoms. The optical permittivity is from r²SCAN in VASP.", "check_against_measurements": {"summary": "This method failed its check, against internal photoemission from one group on 12 channels and photoemission from seven groups on silicon. Between channels, a change in the insulator's conduction edge over the channel's valence edge was 0.68 eV off (root mean square), where 0.5 was allowed and predicting no change gives 0.70. A change of insulator was 0.69 eV off for electrons, against 0.64, and 0.87 for holes, against 0.92. Without silica, both were about twice as far off as predicting no change. Against internal photoemission, the conduction edges of insulators other than silica lay 0.5 eV too low on silicon, on average, and 0.5 eV too high on germanium. Barriers for holes were 0.7 eV too high on average, and Al₂O₃'s and HfO₂'s on silicon 0.9 to 2.3 eV too high. Nine of the alloy channels weren't compared, SiGe among them. The channel's gap, which the barrier for electrons subtracts, is unchecked, as are the density, the permittivity and the bonds.", "properties": {}}, "caveats": ["By our own rule, a cell is partly crystallised if its cations' strongest Bragg peak is over half a perfect crystal's. Glassy ones have 0.15 to 0.4 of it, and some lie between.", "The hybrid's gaps of these glasses can miss those of real films by about 2 eV either way. Silica's is 9.9 eV against a measured 8.9 (Afanas'ev and Stesmans, 2000)."], "quench_ps": 14.7, "partly_crystallised": false, "density_g_cm3": 3.651, "optical_permittivity_zz": 2.668, "gap_ev": {"r2scan": 2.812, "hse06": 3.9, "dielectric_dependent_pbe0": 5.897, "dielectric_dependent_pbe0_with_vibrations": 5.685}, "cations": {"Si": {"anions_around": 4.0, "median_bond_angstrom": 1.623}, "Sn": {"anions_around": 4.789, "median_bond_angstrom": 1.971}}, "largest_force_left_ev_angstrom": 0.031, "structure_from_learned_potential": {"lattice_angstrom": [[12.225, 0.0, 0.0], [0.0, 12.225, 0.0], [0.0, 0.0, 12.225]], "sites_fractional": [["O", 0.5861, 0.9076, 0.2767], ["O", 0.5307, 0.239, 0.5495], ["O", 0.2035, 0.4981, 0.8405], ["Sn", 0.4491, 0.2616, 0.411], ["Si", 0.9962, 0.1364, 0.0794], ["O", 0.6908, 0.9049, 0.7583], ["O", 0.0428, 0.4934, 0.0566], ["Sn", 0.3723, 0.7878, 0.0002], ["Si", 0.3443, 0.4663, 0.3424], ["O", 0.01, 0.128, 0.217], ["Si", 0.3183, 0.5619, 0.8721], ["O", 0.1622, 0.0432, 0.4772], ["O", 0.4274, 0.0584, 0.8654], ["Si", 0.8623, 0.7514, 0.2852], ["Si", 0.1982, 0.0747, 0.7146], ["Si", 0.1971, 0.1715, 0.5019], ["Sn", 0.6183, 0.0485, 0.3376], ["O", 0.3373, 0.8034, 0.6273], ["Si", 0.6011, 0.5419, 0.6938], ["O", 0.7669, 0.3241, 0.9453], ["O", 0.704, 0.5048, 0.623], ["O", 0.6134, 0.8165, 0.4694], ["Sn", 0.1067, 0.3808, 0.9612], ["Sn", 0.2426, 0.9032, 0.405], ["O", 0.3572, 0.5993, 0.5543], ["O", 0.7382, 0.2155, 0.5117], ["O", 0.2994, 0.3995, 0.6336], ["Si", 0.8691, 0.697, 0.521], ["O", 0.9781, 0.7074, 0.5969], ["Sn", 0.1538, 0.4156, 0.6998], ["O", 0.3123, 0.7648, 0.3605], ["O", 0.9152, 0.6418, 0.234], ["O", 0.888, 0.345, 0.5755], ["O", 0.418, 0.4814, 0.8965], ["O", 0.2517, 0.8835, 0.9616], ["Sn", 0.4753, 0.1792, 0.9609], ["Sn", 0.7784, 0.2676, 0.2759], ["O", 0.569, 0.6707, 0.6878], ["O", 0.18, 0.2721, 0.2245], ["O", 0.5257, 0.299, 0.8641], ["O", 0.597, 0.4415, 0.0156], ["O", 0.084, 0.4633, 0.5641], ["O", 0.6664, 0.1201, 0.6903], ["Si", 0.7141, 0.3908, 0.0511], ["O", 0.1988, 0.1155, 0.8393], ["O", 0.3766, 0.9528, 0.484], ["O", 0.0431, 0.2427, 0.0217], ["O", 0.0954, 0.9952, 0.6932], ["O", 0.6232, 0.0873, 0.9463], ["O", 0.5202, 0.7063, 0.3116], ["Sn", 0.5527, 0.9615, 0.8346], ["Sn", 0.045, 0.2795, 0.3076], ["O", 0.4256, 0.4316, 0.4522], ["O", 0.7705, 0.7237, 0.6], ["O", 0.916, 0.1266, 0.5992], ["O", 0.9103, 0.8559, 0.216], ["O", 0.1044, 0.2511, 0.4558], ["O", 0.7903, 0.4886, 0.0947], ["O", 0.3137, 0.1923, 0.4492], ["Si", 0.8717, 0.2252, 0.5231], ["Si", 0.3086, 0.6793, 0.6489], ["O", 0.506, 0.8332, 0.9228], ["Si", 0.383, 0.926, 0.6134], ["O", 0.2274, 0.4605, 0.3985], ["O", 0.7519, 0.1093, 0.2797], ["O", 0.3844, 0.7657, 0.1567], ["O", 0.163, 0.9317, 0.2689], ["O", 0.5163, 0.1672, 0.3038], ["O", 0.0662, 0.0278, 0.0442], ["O", 0.2569, 0.3644, 0.0122], ["O", 0.8948, 0.7723, 0.4135], ["O", 0.8639, 0.576, 0.4673], ["Si", 0.3924, 0.4741, 0.5796], ["Sn", 0.6367, 0.8037, 0.6277], ["Sn", 0.7688, 0.1652, 0.9519], ["Sn", 0.9313, 0.497, 0.171], ["O", 0.0624, 0.3434, 0.807], ["O", 0.7289, 0.7472, 0.2876], ["Si", 0.3933, 0.7075, 0.2741], ["Sn", 0.0135, 0.9786, 0.5556], ["O", 0.0274, 0.4472, 0.3438], ["Si", 0.6323, 0.1558, 0.5666], ["O", 0.3112, 0.011, 0.6825], ["Si", 0.0968, 0.7109, 0.5436], ["O", 0.177, 0.6698, 0.6411], ["O", 0.3648, 0.5747, 0.274], ["O", 0.8545, 0.0893, 0.8424], ["Si", 0.6155, 0.7929, 0.3398], ["O", 0.8817, 0.9153, 0.6284], ["O", 0.3043, 0.6465, 0.9712], ["Si", 0.5385, 0.4274, 0.8975], ["O", 0.7204, 0.3911, 0.3657], ["O", 0.9465, 0.0004, 0.4131], ["O", 0.1068, 0.6328, 0.4366], ["O", 0.6164, 0.0429, 0.4982], ["O", 0.3808, 0.3546, 0.2782], ["O", 0.9191, 0.3333, 0.2071], ["O", 0.8658, 0.1197, 0.0696], ["Sn", 0.007, 0.9704, 0.271], ["O", 0.3487, 0.6348, 0.7646], ["O", 0.5, 0.4676, 0.6494], ["O", 0.3175, 0.1278, 0.0529], ["Sn", 0.2123, 0.0348, 0.9758], ["Sn", 0.8053, 0.0297, 0.7059], ["Si", 0.1066, 0.4997, 0.4383], ["O", 0.9031, 0.2335, 0.3923], ["O", 0.6165, 0.4991, 0.8173], ["O", 0.6959, 0.2928, 0.14], ["Sn", 0.7842, 0.445, 0.5032], ["O", 0.1223, 0.8381, 0.5057], ["O", 0.4663, 0.2668, 0.0931], ["O", 0.193, 0.1851, 0.6361], ["O", 0.5056, 0.9176, 0.6695], ["Sn", 0.3107, 0.2775, 0.1356]]}, "structure_after_r2scan": {"lattice_angstrom": [[12.488, 0.08, 0.353], [0.08, 12.245, 0.084], [0.353, 0.084, 11.923]], "sites_fractional": [["O", 0.5921, 0.9124, 0.2683], ["O", 0.5159, 0.227, 0.5564], ["O", 0.2167, 0.4932, 0.8448], ["Sn", 0.442, 0.2546, 0.4156], ["Si", 0.9971, 0.1437, 0.0886], ["O", 0.6808, 0.9001, 0.7514], ["O", 0.0433, 0.496, 0.0529], ["Sn", 0.3719, 0.7868, 0.0], ["Si", 0.3501, 0.4652, 0.3445], ["O", 0.0012, 0.1369, 0.2276], ["Si", 0.3217, 0.5667, 0.8761], ["O", 0.1617, 0.0406, 0.4751], ["O", 0.4309, 0.0798, 0.8489], ["Si", 0.8669, 0.7533, 0.2825], ["Si", 0.1876, 0.0574, 0.7203], ["Si", 0.191, 0.1669, 0.5064], ["Sn", 0.6212, 0.0491, 0.3365], ["O", 0.3456, 0.7939, 0.6016], ["Si", 0.5884, 0.5431, 0.6763], ["O", 0.7661, 0.3229, 0.9285], ["O", 0.6647, 0.509, 0.5706], ["O", 0.6312, 0.8252, 0.4626], ["Sn", 0.1202, 0.3805, 0.9703], ["Sn", 0.2478, 0.9077, 0.3997], ["O", 0.3427, 0.5856, 0.5563], ["O", 0.7247, 0.2271, 0.5246], ["O", 0.2986, 0.3804, 0.6333], ["Si", 0.8715, 0.6984, 0.5308], ["O", 0.9782, 0.718, 0.6002], ["Sn", 0.1588, 0.4143, 0.706], ["O", 0.3204, 0.7697, 0.3553], ["O", 0.9146, 0.6372, 0.2363], ["O", 0.8741, 0.3477, 0.5843], ["O", 0.4293, 0.4988, 0.8978], ["O", 0.2497, 0.8838, 0.9897], ["Sn", 0.4793, 0.1872, 0.9545], ["Sn", 0.788, 0.2687, 0.2682], ["O", 0.5536, 0.6711, 0.6735], ["O", 0.1825, 0.2571, 0.2405], ["O", 0.5282, 0.3103, 0.8572], ["O", 0.604, 0.4466, 0.0074], ["O", 0.0886, 0.4664, 0.5751], ["O", 0.6503, 0.1101, 0.6993], ["Si", 0.718, 0.393, 0.0383], ["O", 0.1824, 0.0932, 0.8491], ["O", 0.375, 0.9624, 0.4778], ["O", 0.0723, 0.2315, 0.0262], ["O", 0.0824, 0.9895, 0.6935], ["O", 0.6187, 0.0935, 0.9522], ["O", 0.5301, 0.7108, 0.3184], ["Sn", 0.5454, 0.9728, 0.8182], ["Sn", 0.0435, 0.2799, 0.3197], ["O", 0.4269, 0.4246, 0.4541], ["O", 0.7681, 0.7164, 0.613], ["O", 0.8971, 0.1249, 0.602], ["O", 0.9281, 0.8519, 0.2124], ["O", 0.0937, 0.244, 0.4714], ["O", 0.7945, 0.4881, 0.0784], ["O", 0.3036, 0.1946, 0.4449], ["Si", 0.8563, 0.2291, 0.5317], ["Si", 0.3033, 0.679, 0.6453], ["O", 0.494, 0.846, 0.9109], ["Si", 0.3797, 0.92, 0.607], ["O", 0.2308, 0.4613, 0.3974], ["O", 0.753, 0.114, 0.278], ["O", 0.4144, 0.7576, 0.1504], ["O", 0.1783, 0.9402, 0.2587], ["O", 0.5153, 0.1626, 0.3057], ["O", 0.0591, 0.0216, 0.0709], ["O", 0.2626, 0.3743, 0.0272], ["O", 0.885, 0.7704, 0.4152], ["O", 0.883, 0.574, 0.4874], ["Si", 0.387, 0.4645, 0.5839], ["Sn", 0.6341, 0.8004, 0.6236], ["Sn", 0.7629, 0.1655, 0.9572], ["Sn", 0.9231, 0.4983, 0.163], ["O", 0.0706, 0.3425, 0.8199], ["O", 0.737, 0.7546, 0.2728], ["Si", 0.4091, 0.7076, 0.2755], ["Sn", 0.0113, 0.9736, 0.5519], ["O", 0.032, 0.4428, 0.3568], ["Si", 0.6232, 0.1547, 0.5732], ["O", 0.297, 0.9855, 0.6905], ["Si", 0.0972, 0.7135, 0.5443], ["O", 0.1739, 0.6798, 0.6447], ["O", 0.3822, 0.5756, 0.2816], ["O", 0.8386, 0.0737, 0.8474], ["Si", 0.6243, 0.7976, 0.3317], ["O", 0.8776, 0.9114, 0.6249], ["O", 0.2986, 0.6488, 0.9791], ["Si", 0.545, 0.4367, 0.89], ["O", 0.7463, 0.4063, 0.3473], ["O", 0.9572, 0.9947, 0.4047], ["O", 0.1095, 0.632, 0.4385], ["O", 0.6255, 0.0439, 0.5], ["O", 0.382, 0.3527, 0.2786], ["O", 0.9294, 0.3375, 0.2046], ["O", 0.8722, 0.1413, 0.0668], ["Sn", 0.0227, 0.9693, 0.2558], ["O", 0.3412, 0.6471, 0.7668], ["O", 0.4825, 0.4683, 0.6633], ["O", 0.3145, 0.1293, 0.0557], ["Sn", 0.2082, 0.0346, 0.996], ["Sn", 0.7957, 0.0229, 0.7055], ["Si", 0.1104, 0.499, 0.4428], ["O", 0.8955, 0.2367, 0.3982], ["O", 0.6241, 0.5014, 0.7978], ["O", 0.7042, 0.2939, 0.1325], ["Sn", 0.791, 0.4507, 0.4945], ["O", 0.1235, 0.8382, 0.498], ["O", 0.464, 0.2651, 0.0937], ["O", 0.1934, 0.1703, 0.6435], ["O", 0.4982, 0.9157, 0.6613], ["Sn", 0.3105, 0.2742, 0.1438]]}, "run_times": ["r²SCAN and HSE06 on the channel's crystal in our DFT code (8 atoms): 91 s on 16 vCPUs (AMD EPYC).", "melt, quench and vibrations of the glass with PET-MAD, 6 runs (114 atoms): 2,376 to 2,597 s each on 4 vCPUs (AMD EPYC).", "r²SCAN relaxation of the glass in our DFT code, 6 runs (114 atoms): 171 to 1,532 s each on 16 vCPUs (AMD EPYC, Intel Xeon).", "levels of the glass in our DFT code, once with HSE06 and twice with dielectric-dependent PBE0, 6 runs (114 atoms): 334 to 746 s each on 16 vCPUs (AMD EPYC, Intel Xeon).", "melt and quench of the insulator on the channel with PET-MAD, 10 runs (256 atoms): 455 to 1,346 s each on 16 vCPUs (AMD EPYC, Intel Xeon).", "r²SCAN relaxation of the stack in our DFT code, 10 runs (256 atoms): 299 to 738 s each on 16 vCPUs (AMD EPYC, Intel Xeon)."]}